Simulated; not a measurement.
{"conductor": "CoSi2 (fluorite)", "grain_boundary": "asymmetric 26.5° boundary (7 -12 4)/(-13 -6 2) (Σ19)", "series": ["Asymmetric high-angle grain boundaries in CoSi2 (fluorite)", "The asymmetric 26.5° boundary (7 -12 4)/(-13 -6 2) (Σ19) in cubic conductors"], "method_of_the_energies": "Plane-wave PAW DFT in our DFT code, at 0 K, without vibrations or spin–orbit coupling. The periodic cell has 519 atoms, and two boundaries about 16 Å apart, which an inversion makes alike. r²SCAN relaxed its atoms (to 0.015 eV/Å, on a coarser mesh, and without the program's test for saddles) and its third vector. The energies are single points on a mesh of 10 k-points in the whole zone, in a single layer along the normal, with a Gaussian smearing of 0.15 eV extrapolated to none, and with the search for lower electronic states on. Those in PBEsol and RPBE are on r²SCAN's structures, scaled evenly to each method's own bulk volume. The plane waves fade out smoothly around 510 eV in r²SCAN, 450 eV in PBEsol and 450 eV in RPBE. The boundary's energy is the excess over the perfect crystal, on the same k-points in the plane, so that much of their error cancels.", "method_of_the_resistance": "Landauer transmission at zero bias between two semi-infinite perfect crystals, from plane-wave PAW DFT in our DFT code, in r²SCAN, PBEsol and LAK (the meta-GGA of Lebeda, Aschebrock and Kümmel), all on one structure. The junction's potential comes from a slab of 750 atoms, with about 15 Å or more of each crystal, k-points that span 38 Å or more, a Gaussian smearing of 0.1 eV and no search for lower electronic states. Each crystal's potential comes from a bulk run of its own. The plane waves fade out smoothly around 510 eV in r²SCAN, 390 eV in PBEsol and 570 eV in LAK. The conductance per area, G, is averaged over the electrons' energies at 300 K, with the atoms at rest, and is summed over 26 inequivalent k-points in r²SCAN, on a fixed mesh of 12×4. With G₁ and G₂ the perfect crystals' ballistic conductances, the specific resistance is 1/G − (1/G₁ + 1/G₂)/2, a formula that takes the arriving electrons' directions to be randomised. 1 fΩ m² is 10⁻¹⁵ Ω m². The junction is one boundary of the periodic cell, cut midway to the next on each side, and not relaxed again. The program's second, refined self-consistent run was left out.", "structure_found_by": "Learned potentials only proposed the structures. 4 independent searches, and one more from their best, made 3,919 trials on the learned PET-MAD-XS, many with annealing, that varied the grains' slide and the boundary's number of atoms, and exchanged unlike atoms, at the crystal's own composition. The learned PET-MAD ranked the best, and another learned potential annealed the lowest again. r²SCAN relaxed 21 candidates, and this is the lowest that ended soundly, as the relaxation's mesh ranked them. No larger repeat was tried, and the search kept the boundary to a layer about 10 Å thick.", "tests": "These tests began from our usual meshes, which have a single layer of k-points along the normal. We tested one randomly drawn high-angle boundary in each of nine conductors, in r²SCAN. Grains about 1.7 times as thick changed the energy by at most 3%. Outside MoSi2, they changed the resistance by 4% in Cu and by under 2% in the rest. In six, 18 Å of each crystal in place of 11, and a finer sum over k-points, each changed the resistance by under 1%. MoSi2's changed by 7% with a longer slab and by 2% with a finer sum. Searches twice as long, from other seeds, changed the energy by at most 1.9% for eight boundaries in elemental metals and eight in compounds, but two of their resistances by 5 and 9%. For one boundary each in CoAl, RhAl, IrAl, NiSi and NiSi2, 22 Å of each crystal in place of 15 changed the resistance by at most 0.4%, though a crystal's potential had strayed by up to 0.5 eV. On 15 ordered grain boundaries in 11 conductors, 25 Å of each crystal in the slab changed the resistance by at most 0.5%. As a second code, SIESTA with TBtrans repeated 21 of our smaller general boundaries and faults in PBEsol, on the same structures and by the same formula. Of those, 9 had guests, and all were drawn at random. Our DFT code's whole resistance differed from SIESTA's by a median 0.9%, and by at most 19%.", "lab_check": "We found no usable measurement of the resistance of a boundary or fault in such a compound. On elemental metals' clean boundaries this method missed its lab check, as in earlier studies, since real polycrystals resisted up to several times as much. These energies haven't been compared with measurements.", "geometry": {"chosen": "At random, from the boundaries with unlike planes on the two sides that fit a small periodic cell, are turned by over 15° and lie over 10° from a symmetric one, leaving out those near Σ3 to Σ11. It stands for a general boundary, but isn't a draw from a real film's.", "lower grain": {"plane": "(7 -12 4)", "along_x": "[0 -1 -3]"}, "upper grain": {"plane": "(-13 -6 2)", "along_x": "[0 -1 -3]"}, "disorientation_deg": 26.5, "that_smallest_equivalent_rotation's_axis_from_the_boundary's_normal_deg": 22, "sigma": 19, "largest_strain_of_either_grain_in_the_plane_percent": 0.0, "r²SCAN_lattice_constants_A": [5.316, 5.316, 5.316]}, "doubts": ["Some of these results are doubtful; see the notes after them."], "energy_J_m2": {"r²SCAN": 1.16, "PBEsol": 1.06, "RPBE": 0.94}, "resistance": {"r²SCAN": {"specific_resistance_fOhm_m2": 1.86, "conductance_per_fOhm_m2": 0.3235, "perfect_crystal's_ballistic_conductance_per_fOhm_m2": {"lower grain": 0.812, "upper grain": 0.805}, "percent_of_channels_reflected": {"lower grain": 60.2, "upper grain": 59.8}, "percent_that_must_reflect_for_want_of_a_channel_at_the_same_wavevector_of_this_cell": {"lower grain": 3.0, "upper grain": 2.0}, "change_in_the_resistance_on_every_other_k_point_percent": 0.5}, "PBEsol": {"specific_resistance_fOhm_m2": 1.78, "conductance_per_fOhm_m2": 0.3328, "perfect_crystal's_ballistic_conductance_per_fOhm_m2": {"lower grain": 0.816, "upper grain": 0.812}, "percent_of_channels_reflected": {"lower grain": 59.2, "upper grain": 59.0}, "percent_that_must_reflect_for_want_of_a_channel_at_the_same_wavevector_of_this_cell": {"lower grain": 3.0, "upper grain": 2.0}, "change_in_the_resistance_on_every_other_k_point_percent": 0.4}, "LAK": {"specific_resistance_fOhm_m2": 1.94, "conductance_per_fOhm_m2": 0.314, "perfect_crystal's_ballistic_conductance_per_fOhm_m2": {"lower grain": 0.807, "upper grain": 0.799}, "percent_of_channels_reflected": {"lower grain": 61.1, "upper grain": 60.7}, "percent_that_must_reflect_for_want_of_a_channel_at_the_same_wavevector_of_this_cell": {"lower grain": 3.0, "upper grain": 2.0}, "change_in_the_resistance_on_every_other_k_point_percent": 0.1}}, "its_range_across_methods_as_percent_of_their_mean": 8.8, "resistivity_that_one_such_boundary_across_a_line_every_10_nm_would_add_uOhm_cm": {"r²SCAN": 18.6, "PBEsol": 17.8, "LAK": 19.4}, "resistance_over_that_of_a_wall_that_scatters_every_electron_at_random": {"r²SCAN": 1.5, "PBEsol": 1.4, "LAK": 1.6}, "copper_by_the_same_methods": {"of": "the same boundary", "specific_resistance_fOhm_m2": {"r²SCAN": 0.187, "PBEsol": 0.186, "LAK": 0.19}, "this_one's_over_that": {"r²SCAN": 9.9, "PBEsol": 9.6, "LAK": 10}}, "another_form_of_this_boundary": {"about": "In r²SCAN, the highest form on which one of the searches ended, as the relaxation's mesh ranked them.", "energy_J_m2": 1.19, "specific_resistance_fOhm_m2": 1.74}, "the_boundary": {"about": "In r²SCAN, against the perfect crystal with as many atoms. An atom is disturbed if its dozen or so nearest neighbours lie, as a root mean square, over 0.23 Å from their places on either side, where one of the wrong element counts as missing.", "repeat's_area_A2": 204.2, "excess_volume_A3_per_A2": 0.16, "disturbed_atoms_per_nm2": 55.3, "thickness_of_their_layer_A": 8.1, "change_in_pairs_within_2.48_A_per_nm2": {"Si–Si": 7.3, "Si–Co": -11.3, "Co–Co": 0.0}, "shortest_distances_A": {"Si–Si": {"here": 2.3, "in_the_bulk": 2.66}, "Si–Co": {"here": 2.16, "in_the_bulk": 2.3}, "Co–Co": {"here": 2.48, "in_the_bulk": 3.76}}, "roomiest_hole's_distance_to_its_atoms_A": {"here": 2.35, "in_the_bulk": 2.3}}, "structure": {"repeat_in_the_plane_A": [[8.4046, 0.0, 0.0], [1.6809, 24.3008, 0.0]], "lower_crystal": {"fills_the_heights_below_A": -0.046, "vectors_A": [[-8.4046, 0.0, 0.0], [-1.6809, -24.3008, 0.0], [4.2023, 9.0111, 0.1838]], "atoms_A": [["Co", 11.346, 16.656, 0.092], ["Si", 9.665, 18.226, 0.0], ["Si", 6.303, 21.365, -0.184]]}, "atoms_between_A": [["Si", 1.263, 18.23, -0.004], ["Si", 0.418, 6.071, 0.004], ["Co", 2.944, 16.653, 0.109], ["Si", 4.619, 15.074, 0.194], ["Si", 3.79, 2.93, 0.194], ["Co", 5.473, 1.369, 0.284], ["Si", 8.837, 24.107, 0.369], ["Si", 7.986, 11.948, 0.378], ["Co", 1.266, 10.382, 0.455], ["Si", 3.782, 20.955, 0.526], ["Si", 2.943, 8.808, 0.55], ["Co", 5.455, 19.385, 0.618], ["Si", 7.134, 17.825, 0.738], ["Si", 6.312, 5.668, 0.757], ["Co", 7.986, 4.091, 0.852], ["Si", 1.274, 2.534, 0.933], ["Si", 2.08, 14.678, 0.954], ["Co", 3.754, 13.086, 1.036], ["Si", 6.314, 23.687, 1.082], ["Si", 5.468, 11.543, 1.091], ["Co", 7.995, 22.121, 1.181], ["Si", 8.844, 8.383, 1.238], ["Si", 9.67, 20.549, 1.267], ["Co", 2.122, 6.819, 1.366], ["Si", 4.631, 17.41, 1.461], ["Si", 3.812, 5.261, 1.498], ["Co", 6.317, 15.845, 1.562], ["Si", 7.978, 14.267, 1.665], ["Si", 7.136, 2.121, 1.69], ["Co", 0.433, 0.566, 1.76], ["Si", 3.807, 23.305, 1.834], ["Si", 2.903, 11.131, 1.893], ["Co", 4.611, 9.582, 1.928], ["Si", 7.149, 20.144, 1.978], ["Si", 6.268, 7.978, 1.986], ["Co", 8.822, 18.561, 2.113], ["Si", 1.288, 4.836, 2.184], ["Si", 2.084, 16.991, 2.209], ["Co", 2.98, 3.285, 2.311], ["Si", 5.471, 13.861, 2.359], ["Si", 4.656, 1.724, 2.403], ["Co", 7.14, 12.282, 2.518], ["Si", 8.803, 10.707, 2.553], ["Si", 9.67, 22.882, 2.557], ["Co", 2.96, 21.328, 2.637], ["Si", 4.633, 19.746, 2.73], ["Si", 3.815, 7.567, 2.732], ["Co", 5.487, 5.997, 2.912], ["Si", 7.147, 4.417, 2.953], ["Si", 7.952, 16.608, 2.985], ["Co", 1.217, 15.02, 3.107], ["Si", 2.131, 1.311, 3.116], ["Si", 2.882, 13.424, 3.128], ["Co", 5.514, 24.048, 3.208], ["Si", 7.172, 22.475, 3.287], ["Si", 6.291, 10.301, 3.297], ["Co", 7.974, 8.678, 3.334], ["Si", 2.133, 19.339, 3.416], ["Si", 1.296, 7.111, 3.46], ["Co", 3.792, 17.768, 3.572], ["Si", 5.467, 16.2, 3.657], ["Si", 4.63, 4.034, 3.757], ["Si", 8.012, 0.916, 3.85], ["Co", 6.298, 2.45, 3.869], ["Si", 8.741, 13.08, 3.943], ["Si", 4.642, 22.073, 4.028], ["Si", 3.792, 9.902, 4.038], ["Co", 6.321, 20.506, 4.097], ["Co", 1.996, 11.457, 4.106], ["Si", 7.976, 18.952, 4.175], ["Si", 7.155, 6.738, 4.275], ["Co", 0.455, 5.151, 4.304], ["Si", 2.153, 3.645, 4.39], ["Si", 2.9, 15.839, 4.401], ["Co", 4.601, 14.215, 4.431], ["Si", 1.359, 9.321, 4.546], ["Si", 6.275, 12.644, 4.609], ["Si", 5.475, 0.471, 4.679], ["Co", 8.824, 23.234, 4.706], ["Si", 2.151, 21.695, 4.721], ["Co", 3.056, 7.861, 4.863], ["Si", 5.463, 18.551, 4.946], ["Si", 4.72, 6.301, 5.074], ["Si", 7.984, 3.206, 5.146], ["Co", 7.08, 16.966, 5.158], ["Si", 8.774, 15.361, 5.212], ["Si", 3.062, 0.08, 5.268], ["Co", 1.352, 1.672, 5.279], ["Si", 3.764, 12.269, 5.356], ["Si", 7.123, 9.082, 5.369], ["Si", 8.022, 21.211, 5.476], ["Co", 5.415, 10.645, 5.488], ["Co", 1.372, 19.718, 5.543], ["Si", 3.03, 18.142, 5.668], ["Si", 2.102, 5.982, 5.715], ["Si", 6.228, 14.978, 5.854], ["Si", 2.137, 23.96, 5.876], ["Co", 3.759, 4.355, 5.944], ["Si", 5.524, 2.788, 6.006], ["Si", 8.903, 17.744, 6.116], ["Si", 1.333, 12.19, 6.135], ["Co", 3.833, 22.51, 6.147], ["Si", 5.556, 20.867, 6.194], ["Co", 7.819, 13.429, 6.198], ["Si", 8.032, 5.459, 6.292], ["Si", 4.67, 8.642, 6.31], ["Si", 3.72, 14.648, 6.358], ["Co", 9.04, 10.086, 6.443], ["Si", 3.126, 2.336, 6.512], ["Co", 6.415, 7.103, 6.568], ["Co", 2.072, 16.218, 6.663], ["Si", 7.165, 11.27, 6.706], ["Si", 3.072, 20.514, 6.829], ["Si", 8.062, 23.357, 6.868], ["Si", 2.186, 8.412, 6.887], ["Co", 4.677, 0.688, 6.987], ["Co", 4.733, 18.911, 7.117], ["Si", 0.629, 2.415, 7.244], ["Si", 5.311, 5.062, 7.439], ["Co", 7.103, 3.535, 7.464], ["Si", 1.011, 14.345, 7.474], ["Co", 2.01, 0.487, 7.476], ["Si", 8.051, 8.413, 7.485], ["Si", 5.936, 16.901, 7.498], ["Si", 4.584, 11.178, 7.536], ["Co", 2.961, 12.933, 7.545], ["Si", 8.895, 19.849, 7.589], ["Co", 7.243, 21.352, 7.674], ["Si", 5.29, 22.869, 7.778], ["Co", 1.057, 6.584, 7.8], ["Si", 2.641, 4.857, 7.916], ["Si", 3.416, 17.386, 8.098], ["Si", 1.964, 10.78, 8.102], ["Si", 6.493, 1.321, 8.189], ["Si", 1.781, 23.788, 8.315], ["Si", 9.271, 17.454, 8.387], ["Co", 4.082, 15.261, 8.426], ["Co", 3.819, 9.222, 8.434], ["Si", 7.365, 12.644, 8.538], ["Si", 7.545, 5.628, 8.609], ["Si", 5.381, 7.322, 8.625], ["Co", 3.212, 22.04, 8.631], ["Si", 6.469, 19.141, 8.66], ["Co", 0.753, 4.009, 8.874], ["Co", 8.107, 10.315, 8.875], ["Si", 4.927, 13.2, 8.953], ["Si", 3.805, 1.05, 9.009], ["Si", 2.838, 7.262, 9.118], ["Si", 4.016, 19.808, 9.145], ["Co", 6.907, 23.535, 9.164], ["Co", 7.326, 16.959, 9.302], ["Si", 1.392, 1.799, 9.454], ["Si", 2.459, 13.974, 9.484], ["Co", 4.166, 5.475, 9.5], ["Si", 1.638, 20.605, 9.552], ["Si", 8.889, 8.153, 9.684], ["Si", 8.241, 14.892, 9.699], ["Co", 3.243, 11.735, 9.703], ["Si", 7.365, 2.83, 9.785], ["Co", 2.343, 18.386, 9.869], ["Si", 6.404, 9.144, 9.89], ["Si", 7.342, 21.362, 9.943], ["Si", 5.702, 15.573, 10.029], ["Co", 7.884, 0.619, 10.098], ["Si", 4.797, 3.425, 10.202], ["Si", 4.855, 22.079, 10.214], ["Co", 7.071, 6.933, 10.363], ["Si", 3.22, 16.274, 10.405], ["Co", 6.595, 13.462, 10.447], ["Si", 2.344, 4.178, 10.459], ["Si", 4.004, 9.845, 10.556], ["Si", 1.38, 10.554, 10.567], ["Si", 2.27, 22.833, 10.617], ["Co", 5.69, 19.99, 10.683], ["Si", 9.068, 17.051, 10.859], ["Co", 3.14, 2.03, 10.867], ["Si", 7.383, 11.317, 10.922], ["Si", 8.177, 4.917, 10.927], ["Co", 2.28, 8.449, 11.01], ["Si", 8.181, 23.479, 11.106], ["Si", 6.512, 17.878, 11.175], ["Co", 1.532, 14.924, 11.236], ["Si", 5.743, 24.255, 11.314], ["Si", 4.885, 12.124, 11.354], ["Si", 5.583, 5.605, 11.355], ["Co", 9.051, 21.397, 11.417], ["Si", 4.015, 18.584, 11.504], ["Si", 3.171, 6.375, 11.541], ["Si", 2.356, 12.779, 11.689], ["Co", 6.466, 3.557, 11.709], ["Si", 1.364, 0.74, 11.722], ["Si", 1.494, 19.304, 11.863], ["Co", 5.711, 10.019, 11.884], ["Si", 0.534, 7.139, 11.955], ["Co", 4.85, 16.481, 11.966], ["Si", 8.219, 13.62, 12.084], ["Co", 3.993, 22.99, 12.108], ["Si", 7.305, 1.48, 12.176], ["Si", 7.371, 20.073, 12.277], ["Si", 6.47, 7.918, 12.365], ["Co", 1.473, 5.091, 12.383], ["Si", 5.705, 14.378, 12.417], ["Co", 9.045, 11.508, 12.499], ["Si", 4.779, 2.204, 12.528], ["Si", 4.818, 20.862, 12.63], ["Si", 3.957, 8.654, 12.713], ["Co", 8.213, 17.985, 12.73], ["Si", 3.184, 15.131, 12.831], ["Si", 2.303, 2.978, 12.854], ["Co", 5.64, 0.102, 12.957], ["Si", 2.333, 21.598, 12.989], ["Si", 1.468, 9.409, 13.01], ["Si", 9.055, 15.865, 13.184], ["Co", 4.774, 6.583, 13.196], ["Si", 8.183, 3.75, 13.249], ["Co", 4.01, 13.033, 13.251], ["Si", 8.21, 22.313, 13.393], ["Si", 7.377, 10.199, 13.424], ["Co", 3.162, 19.489, 13.428], ["Si", 6.526, 16.635, 13.542], ["Si", 5.643, 4.485, 13.655], ["Co", 0.615, 1.644, 13.66], ["Si", 5.633, 23.089, 13.756], ["Si", 4.835, 10.945, 13.793], ["Co", 8.194, 8.087, 13.863], ["Si", 4.005, 17.392, 13.913], ["Si", 3.109, 5.236, 14.003], ["Co", 7.363, 14.535, 14.004], ["Si", 3.157, 23.85, 14.109], ["Si", 2.307, 11.706, 14.11], ["Co", 6.502, 21.003, 14.182], ["Si", 1.496, 18.146, 14.279], ["Si", 0.623, 5.991, 14.354], ["Co", 3.96, 3.146, 14.444], ["Si", 8.204, 12.439, 14.472], ["Si", 7.343, 0.297, 14.503], ["Co", 3.125, 9.616, 14.601], ["Si", 7.35, 18.906, 14.651], ["Si", 6.497, 6.763, 14.721], ["Co", 2.322, 16.052, 14.746], ["Si", 5.678, 13.205, 14.844], ["Si", 4.817, 1.055, 14.884], ["Co", 9.895, 22.506, 14.929], ["Si", 4.829, 19.651, 15.012], ["Si", 3.955, 7.522, 15.117], ["Co", 7.342, 4.667, 15.175], ["Si", 3.152, 13.946, 15.203], ["Si", 2.28, 1.807, 15.251], ["Co", 6.517, 11.121, 15.349], ["Si", 2.325, 20.409, 15.375], ["Si", 1.453, 8.268, 15.445], ["Co", 5.68, 17.552, 15.476], ["Si", 9.04, 14.712, 15.574], ["Si", 8.186, 2.567, 15.612], ["Co", 4.82, 24.011, 15.692], ["Si", 8.202, 21.166, 15.748], ["Si", 7.34, 9.015, 15.806], ["Co", 2.286, 6.172, 15.928], ["Si", 6.519, 15.453, 15.945], ["Si", 5.659, 3.323, 16.0], ["Co", 1.465, 12.621, 16.061]], "upper_crystal": {"fills_the_heights_above_A": 16.107, "vectors_A": [[8.4046, 0.0, 0.0], [1.6809, 24.3008, 0.0], [-0.8405, 6.4531, 0.1838]], "atoms_A": [["Co", 1.465, 12.621, 16.061], ["Si", -0.216, 12.447, 14.499], ["Si", -3.578, 12.098, 11.373]]}}, "notes_on_the_results": {"doubts": ["In r²SCAN another form, within 0.03 J/m² of this one, resists 6% less."]}, "run_times": ["r²SCAN relaxation of the bulk, in our DFT code (3 atoms): 9 s on 16 vCPUs (AMD EPYC).", "search for the boundary's low forms, on the learned potentials PET-MAD-XS and PET-MAD, 5 runs: 12,487 to 14,947 s each on 32 vCPUs (AMD EPYC, Intel Xeon).", "anneals by molecular dynamics, and relaxations with a learned potential, and not DFT, 3 runs (510 to 522 atoms): 741 to 787 s each on one shared H100.", "r²SCAN relaxation of a form of the boundary, in our DFT code, 21 runs (495 to 522 atoms): 23 to 53 s each on one H100.", "r²SCAN single points of the grains' perfect crystals, in our DFT code (3 atoms): 15 s on 16 vCPUs (AMD EPYC 9755).", "r²SCAN single point of the bicrystal, in our DFT code, 2 runs (495 to 519 atoms): 133 to 134 s each on one H100.", "r²SCAN single points of the grains' perfect crystals, in our DFT code (3 atoms): 15 s on one H100.", "PBEsol relaxation of the bulk, in our DFT code (3 atoms): 7 s on 16 vCPUs (AMD EPYC).", "PBEsol single point of the bicrystal, in our DFT code (519 atoms): 56 s on one H100.", "PBEsol single points of the grains' perfect crystals, in our DFT code (3 atoms): 12 s on one H100.", "RPBE relaxation of the bulk, in our DFT code (3 atoms): 10 s on 16 vCPUs (AMD EPYC).", "RPBE single point of the bicrystal, in our DFT code (519 atoms): 54 s on one H100.", "RPBE single points of the grains' perfect crystals, in our DFT code (3 atoms): 13 s on one H100.", "r²SCAN transmission in our DFT code, 2 runs (738 to 750 atoms): 1,608 to 1,655 s each on one H100.", "PBEsol transmission in our DFT code (750 atoms): 819 s on one H100.", "LAK transmission in our DFT code (750 atoms): 3,338 s on one H100."]}